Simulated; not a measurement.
{"formula": "C10H20Cl2N2O2Si2", "space_group": "P2_1/c", "property": "electric field gradients and quadrupole couplings", "method": {"name": "r²SCAN+rVV10", "program": "dft", "known_error": "In our tests on 74 crystals, 83 quadrupole couplings of various elements lay typically 10% from the measured ones, and within 25% four times in five, though small ones can be far off."}, "notes": ["The gradients are for atoms at rest. Vzz is the tensor's principal value of largest size. A coupling is the size of eQVzz/h, for the isotope's tabulated quadrupole moment Q (Stone, IAEA, INDC(NDS)-0833, 2021). A site's number counts its element's sites in the structure's order.", "Our tests had no ²H, and no ¹⁴N in a molecule. Where water or a CH₃, NH₃ or NH₄ group turns, a measured coupling is an average, and can be far smaller.", "The remaining notes are on the crystal's structure and ground state.", "In a crystal of molecules, the gap in r²SCAN+rVV10 was typically 35 to 45% narrower than by G₀W₀ in our tests."], "structure": {"cell": {"a": 7.044, "b": 9.097, "c": 11.717, "beta": 102.63}, "sites": [["N", "4e", 0.007, 0.1436, 0.0406], ["H", "4e", -0.0089, 0.129, 0.5173], ["H", "4e", 0.0995, 0.695, 0.8631], ["H", "4e", 0.2028, 0.6672, 0.6146], ["H", "4e", 0.1981, 0.2118, 0.3705], ["H", "4e", 0.2908, 0.603, 0.4937], ["H", "4e", 0.3562, 0.1343, 0.9045], ["H", "4e", 0.4448, 0.1948, 0.3646], ["H", "4e", 0.4163, 0.0559, 0.5468], ["H", "4e", 0.4452, 0.7112, 0.8927], ["H", "4e", 0.4336, 0.5444, 0.8119], ["Si", "4e", 0.2648, 0.1771, 0.6907], ["C", "4e", 0.0169, 0.2082, 0.5893], ["C", "4e", 0.1604, 0.06, 0.0788], ["C", "4e", 0.1692, 0.5947, 0.538], ["C", "4e", 0.3209, 0.2301, 0.8481], ["C", "4e", 0.4714, 0.1173, 0.6271], ["O", "4e", 0.3051, 0.1118, 0.1498], ["Cl", "4e", 0.1655, 0.5582, 0.2219]], "relaxed_in": "r²SCAN+rVV10", "starting_structure": "a measured one from the Crystallography Open Database"}, "values": {"sites": {"N": {"Vzz_1e21_V_per_m2": -7.45, "asymmetry": 0.18, "isotope": "14N", "quadrupole_coupling_size_MHz": 3.68, "highest_NQR_line_MHz": 2.92}, "H1": {"Vzz_1e21_V_per_m2": 2.69, "asymmetry": 0.1, "isotope": "2H", "quadrupole_coupling_size_MHz": 0.186, "highest_NQR_line_MHz": 0.144}, "H2": {"Vzz_1e21_V_per_m2": 2.72, "asymmetry": 0.09, "isotope": "2H", "quadrupole_coupling_size_MHz": 0.188, "highest_NQR_line_MHz": 0.145}, "H3": {"Vzz_1e21_V_per_m2": 2.55, "asymmetry": 0.07, "isotope": "2H", "quadrupole_coupling_size_MHz": 0.176, "highest_NQR_line_MHz": 0.135}, "H4": {"Vzz_1e21_V_per_m2": 2.82, "asymmetry": 0.02, "isotope": "2H", "quadrupole_coupling_size_MHz": 0.195, "highest_NQR_line_MHz": 0.148}, "H5": {"Vzz_1e21_V_per_m2": 2.6, "asymmetry": 0.07, "isotope": "2H", "quadrupole_coupling_size_MHz": 0.18, "highest_NQR_line_MHz": 0.138}, "H6": {"Vzz_1e21_V_per_m2": 2.93, "asymmetry": 0.04, "isotope": "2H", "quadrupole_coupling_size_MHz": 0.202, "highest_NQR_line_MHz": 0.154}, "H7": {"Vzz_1e21_V_per_m2": 2.83, "asymmetry": 0.03, "isotope": "2H", "quadrupole_coupling_size_MHz": 0.196, "highest_NQR_line_MHz": 0.148}, "H8": {"Vzz_1e21_V_per_m2": 2.88, "asymmetry": 0.01, "isotope": "2H", "quadrupole_coupling_size_MHz": 0.199, "highest_NQR_line_MHz": 0.15}, "H9": {"Vzz_1e21_V_per_m2": 2.9, "asymmetry": 0.02, "isotope": "2H", "quadrupole_coupling_size_MHz": 0.201, "highest_NQR_line_MHz": 0.152}, "H10": {"Vzz_1e21_V_per_m2": 2.81, "asymmetry": 0.03, "isotope": "2H", "quadrupole_coupling_size_MHz": 0.194, "highest_NQR_line_MHz": 0.147}, "Si": {"Vzz_1e21_V_per_m2": 11.1, "asymmetry": 0.19}, "C1": {"Vzz_1e21_V_per_m2": 4.01, "asymmetry": 0.42}, "C2": {"Vzz_1e21_V_per_m2": 3.18, "asymmetry": 0.51}, "C3": {"Vzz_1e21_V_per_m2": 2.91, "asymmetry": 0.41}, "C4": {"Vzz_1e21_V_per_m2": -0.75, "asymmetry": 0.27}, "C5": {"Vzz_1e21_V_per_m2": -0.69, "asymmetry": 0.45}, "O": {"Vzz_1e21_V_per_m2": 10.8, "asymmetry": 0.73, "isotope": "17O", "quadrupole_coupling_size_MHz": 6.7, "highest_NQR_line_MHz": 1.85}, "Cl": {"Vzz_1e21_V_per_m2": 12.2, "asymmetry": 0.08, "Vzz_axis": "towards a neighbouring Si", "isotope": "35Cl", "quadrupole_coupling_size_MHz": 24.1, "highest_NQR_line_MHz": 12.1}}}, "ground_state": {"method": "r²SCAN+rVV10", "program": "dft", "energy_above_hull_meV_per_atom": 230, "magnetic_order": "none"}, "notes_on_the_results": {"notes": ["Among the atoms of Cl, Vzz lies along 2 different directions.", "By Löwdin's projections, Cl's p orbital along the axis of Vzz holds 1.69 electrons, and the two across it 1.94 each on average. These counts move charge from anions to cations, so they compare only between sites with like neighbours, and to about 0.03 electron. In our tests such counts followed large changes of a gradient, but not always those of about 10%."]}, "run_times": {"this_property": ["r²SCAN+rVV10 single point with electric field gradients (76 atoms, 60 k-points): 33 s on 16 vCPUs (Intel Xeon).", "r²SCAN+rVV10 single point (76 atoms, 60 k-points): 46 s on 16 vCPUs (Intel Xeon).", "Together these used 21 vCPU-minutes."]}}